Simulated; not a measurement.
{"subject": "A step of wet etching: the Si–O bond of Si(OH)₃–OSiH₃, attacked in water by HF with HCl, with 3 further water molecules", "context": "The cluster is a free molecule that stands for one site of SiO₂, with no lattice to hold it. The etchant is met in HF–HCl cleans. Clusters and etchants are crossed systematically, so this needn't be a workable etch, and one step's rate isn't a film's etch rate.", "cluster_smiles": "O[Si:1](O)(O)[O:2][SiH3]", "etchant_smiles": "[FH:3].Cl", "numbered_atoms": "1 is the centre, 2 leaves it, and 3 or an atom like it attacks. Protons on N, O, S and halogens are free to move, so the names are of the starting forms.", "total_charge": 0, "method": {"search": "A learned potential (OrbMol-v2), with a correction for the solvent that we fitted to DFT, searched at random for the complexes, intermediates and saddles, with protons passing directly or by way of the other molecules. It kept only paths on which the named etchant breaks the named bond, though a water may bind the centre too, and which leave the cluster's other bonds whole. So an attack by another of the molecules, on another bond or on a capping group may be faster. Most of that search ran on a quicker network that we taught to copy the potential, which then refined the lowest. All structures are closed shells, so no path by way of radicals, or of the solid's own electrons and holes, was searched.", "structures_and_vibrations": "B3LYP-D4 in PySCF, in a C-PCM continuum of water with SMD's radii (but at least 2 Å for metals), then converged the lowest candidates, followed each saddle downhill to both its ends by relaxations in short steps, and gave the vibrations, by differences of its forces. Its basis is def2-SVP on H to F, and def2-TZVP on heavier atoms without the main groups' f functions, with diffuse functions on N, chalcogens and halogens. Every structure, vibration and energy here is from DFT or beyond. ", "energies": "Final energies are single points by PySCF, in the def2-TZVPD basis with density fitting, in SMD's continuum of water at 25 °C, with SMD18's radii for Br and I and at least 2 Å for each metal. Elements past Kr have def2's scalar-relativistic core potentials, and there is no other relativity, no spin–orbit coupling and no counterpoise correction. The second continuum is C-PCM, with 1.2 times the van der Waals radii (1.32 Å for H, and at least 2.4 Å for metals) and no surface tensions. The values in a vacuum are on the same structures. There most ions with two or more negative charges don't bind their last electrons, which only the basis holds in. CCSD(T) is a composite estimate of its basis limit in a vacuum, with ωB97M-V's solvation energy added: Hartree–Fock in quadruple zeta, MP2's correlation extrapolated from triple and quadruple zeta (both by PySCF), and Psi4's DLPNO-CCSD(T) less its local MP2 in triple zeta, with its normal cut-offs, but for a tight one on pairs and looser ones on triples. The bases are jun-cc-pV(n+d)Z for H, B to F and Al to Cl, cc-pwCVnZ for the d block, and aug-cc-pwCVnZ less its highest diffuse shell for the heavier p block, with core potentials from Cu on. The d block's outer cores and the heavier p block's d shells are correlated, and other cores are frozen. On 14 small reactions of ours, the local approximation was 0.014 eV (0.6% of their mean size) from canonical CCSD(T) on average, and at most 0.04 eV (3%), and bound every complex a little too weakly.", "charges_and_bond_orders": "Charges, Wiberg's bond orders (both in intrinsic atomic orbitals) and frontier levels are ωB97M-V's in SMD. Atoms are numbered by their lines in that point's own structure, and angles are in degrees.", "free_energies": "A free energy adds to each method's energy the zero-point and thermal terms of a rigid rotor and harmonic oscillator, with Grimme's free-rotor entropy for soft modes, at 1 mol/L. Each state is the lowest arrangement that was found for it, with no symmetry number or entropy of conformers, so values are for one bond. Changes of conformer and of hydrogen bonds, the moves of protons away from an intermediate's centre or within the reactants' and products' complexes, and a metal's uptake of water are all taken to be fast.", "barriers_and_rates": "The barrier is the largest rise in free energy along the path, from the separate reactants, their complex, or any intermediate that is reached before that rise's top. B3LYP-D4, with estimated thermal terms, judges which minima off the path are so reached. But where such a minimum seemed deep enough to raise the barrier, and its way in lay within about 30 kJ/mol of that top, ωB97M-V at 25 °C settles it for all methods. Every method's barrier is along the path that is lowest by ωB97M-V, which needn't be its own lowest. Rates are Eyring's, with no tunnelling or recrossing. The continuum is that of pure water at 25 °C at every temperature, which is a rough stand-in for a hot or concentrated bath, and its own entropy is counted in the energy. Bringing molecules together costs a gas's entropy here, so a barrier from the separate reactants probably grows too fast with temperature, by roughly 15 kJ/mol in 100 K, and these rates give no reliable activation energy."}, "known_errors": "These calculations missed their check against measurements, in every method. On 31 measured rates of molecules in water, ωB97M-V's barriers are 13 kJ/mol (17%) off on average, which is over a hundredfold in rate. It orders 49 of 53 clearly different pairs of molecules' rates rightly, but its differences are about as far off as the measured ones are large. Against 19 etch rates of Si, Ge and their compounds, each taken as one site's barrier, it's 27 kJ/mol (30%) off, and orders only 16 of 21 clear pairs rightly, so it doesn't predict selectivities. Its 22 activation energies are 30 kJ/mol (51%) too low on average. No molecule tested an oxidation, fluoride's attack on Si, or any bond of Si or Ge but Si–O, and nothing tested HfO₂, ZrO₂, a low-k film or any III–V compound but AlN. For Si–O bonds, ωB97M-V's barriers are 13 kJ/mol (19%) too high on average for four methylsiloxanes with H₃O⁺ and OH⁻, but 30 (30%) too low against six etch rates of silica. In our own tests, three new searches in place of the one, with an earlier and less thorough way of following them up, moved 102 barriers by 4 kJ/mol (6%) on average, 13 of them by over 10, and by at most 26. Converging and vibrating the structures again in a triple-zeta basis on every atom moved 21 smaller cases' barriers by 1.2 kJ/mol (1.4%) on average, and by at most 4. The forces leave out the grid's response. Adding it, on a finer grid, moved 34 structures' free energies by 0.3 kJ/mol on average (0.4% of a typical barrier), and by at most 3.", "separate_reactants": {"about": "The zero of every level is the cluster alone at 1 mol/L, and the etchant together with its waters at 1 mol/L, each in the continuum. That leaves out the coming together of Cl⁻, H₃O⁺ and HF from a dilute bath, whose free energy is +45 kJ/mol by ωB97M-V at 1 mol/L, from three waters round each.", "cluster": {"centre": "Si2", "centre's_charge": 1.97, "centre's_neighbours": [{"atoms": "Si2–O5", "group": "O(Si), which leaves", "length_ang": 1.618, "bond_order": 0.72, "charge": -1.03, "hydrogen_bonds_accepted": 0}, {"atoms": "Si2–O1", "group": "OH", "length_ang": 1.633, "bond_order": 0.75, "charge": -0.91, "hydrogen_bonds_accepted": 0, "angle_from_the_leaving_atom": 112}, {"atoms": "Si2–O3", "group": "OH", "length_ang": 1.638, "bond_order": 0.75, "charge": -0.92, "hydrogen_bonds_accepted": 0, "angle_from_the_leaving_atom": 105}, {"atoms": "Si2–O4", "group": "OH", "length_ang": 1.633, "bond_order": 0.75, "charge": -0.91, "hydrogen_bonds_accepted": 0, "angle_from_the_leaving_atom": 112}], "highest_filled_eV": -11.136, "lowest_empty_eV": 0.59}, "etchant_with_its_waters": {"molecules": "Cl⁻ + HF + H₃O⁺ + 2 H₂O", "highest_filled_eV": -9.801, "imaginary_modes_counted_as_real_per_cm": ["38i"]}}, "mechanism": "associative: the centre takes a new group, and the bond breaks afterwards", "lowest_path_found": [{"point": "the reactants' complex", "molecules": "Si₂H₆O₄ + HF + Cl⁻ + H₃O⁺ + 2 H₂O", "free_energy_at_25_C_kJ_per_mol": {"ωB97M-V": 13.3, "PBE0-D3(BJ)": 7.3, "r²SCAN-D4": 8.0, "LC-ωPBE-D3(BJ)": 14.1, "CCSD(T)": 14.0, "ωB97M-V in C-PCM": 12.1}, "energy_without_thermal_terms_by_ωB97M-V_kJ_per_mol": -52.1, "centre": "Si2", "centre's_charge": 1.97, "centre's_neighbours": [{"atoms": "Si2–O5", "group": "O(Si), which leaves", "length_ang": 1.608, "bond_order": 0.75, "charge": -1.02, "hydrogen_bonds_accepted": 0}, {"atoms": "Si2–O1", "group": "OH", "length_ang": 1.617, "bond_order": 0.79, "charge": -0.92, "hydrogen_bonds_accepted": 0, "angle_from_the_leaving_atom": 110}, {"atoms": "Si2–O3", "group": "OH", "length_ang": 1.647, "bond_order": 0.71, "charge": -0.88, "hydrogen_bonds_accepted": 1, "angle_from_the_leaving_atom": 110}, {"atoms": "Si2–O4", "group": "OH", "length_ang": 1.649, "bond_order": 0.7, "charge": -0.87, "hydrogen_bonds_accepted": 1, "angle_from_the_leaving_atom": 110}]}, {"point": "saddle 1", "what": "Between the two ends of its descents, Si2–F7 forms and H14 moves from F7 to O9.", "unstable_mode_per_cm": "155i", "that_mode_mostly_changes": ["Si2–F7", "F7–H14"], "free_energy_at_25_C_kJ_per_mol": {"ωB97M-V": 57.0, "PBE0-D3(BJ)": 60.2, "r²SCAN-D4": 54.0, "LC-ωPBE-D3(BJ)": 61.8, "CCSD(T)": 61.8, "ωB97M-V in C-PCM": 63.8}, "energy_without_thermal_terms_by_ωB97M-V_kJ_per_mol": -19.5, "centre": "Si2", "centre's_charge": 1.91, "centre's_neighbours": [{"atoms": "Si2–O5", "group": "O(Si), which leaves", "length_ang": 1.665, "bond_order": 0.64, "charge": -1.03, "hydrogen_bonds_accepted": 0}, {"atoms": "Si2–O1", "group": "OH", "length_ang": 1.68, "bond_order": 0.66, "charge": -0.86, "hydrogen_bonds_accepted": 1, "angle_from_the_leaving_atom": 97}, {"atoms": "Si2–O3", "group": "OH", "length_ang": 1.664, "bond_order": 0.7, "charge": -0.88, "hydrogen_bonds_accepted": 1, "angle_from_the_leaving_atom": 96}, {"atoms": "Si2–O4", "group": "OH", "length_ang": 1.646, "bond_order": 0.75, "charge": -0.91, "hydrogen_bonds_accepted": 0, "angle_from_the_leaving_atom": 98}, {"atoms": "Si2–F7", "group": "F", "length_ang": 2.082, "bond_order": 0.26, "charge": -0.61, "hydrogen_bonds_accepted": 1, "angle_from_the_leaving_atom": 179}], "other_changing_bonds": [{"atoms": "F7–H14", "length_ang": 1.323, "bond_order": 0.26}, {"atoms": "O9–H14", "length_ang": 1.076, "bond_order": 0.56}]}, {"point": "intermediate 1", "what": "an adduct", "molecules": "Si₂H₆O₄F⁻ + Cl⁻ + 2 H₃O⁺ + H₂O", "free_energy_at_25_C_kJ_per_mol": {"ωB97M-V": 37.2, "PBE0-D3(BJ)": 38.0, "r²SCAN-D4": 30.9, "LC-ωPBE-D3(BJ)": 40.2, "CCSD(T)": 38.2, "ωB97M-V in C-PCM": 37.5}, "energy_without_thermal_terms_by_ωB97M-V_kJ_per_mol": -38.7, "centre": "Si2", "centre's_charge": 1.93, "centre's_neighbours": [{"atoms": "Si2–O5", "group": "O(Si), which leaves", "length_ang": 1.662, "bond_order": 0.68, "charge": -1.02, "hydrogen_bonds_accepted": 0}, {"atoms": "Si2–O1", "group": "OH", "length_ang": 1.682, "bond_order": 0.68, "charge": -0.88, "hydrogen_bonds_accepted": 1, "angle_from_the_leaving_atom": 119}, {"atoms": "Si2–O3", "group": "OH", "length_ang": 1.762, "bond_order": 0.53, "charge": -0.84, "hydrogen_bonds_accepted": 1, "angle_from_the_leaving_atom": 91}, {"atoms": "Si2–O4", "group": "OH", "length_ang": 1.703, "bond_order": 0.62, "charge": -0.81, "hydrogen_bonds_accepted": 1, "angle_from_the_leaving_atom": 122}, {"atoms": "Si2–F7", "group": "F", "length_ang": 1.733, "bond_order": 0.48, "charge": -0.64, "hydrogen_bonds_accepted": 0, "angle_from_the_leaving_atom": 91}]}, {"point": "saddle 2", "what": "Between the two ends of its descents, H19 moves from O10 to O5.", "unstable_mode_per_cm": "553i", "that_mode_mostly_changes": ["O10–H19", "O5–H19"], "free_energy_at_25_C_kJ_per_mol": {"ωB97M-V": 40.7, "PBE0-D3(BJ)": 44.2, "r²SCAN-D4": 37.3, "LC-ωPBE-D3(BJ)": 46.1, "CCSD(T)": 42.9, "ωB97M-V in C-PCM": 44.7}, "energy_without_thermal_terms_by_ωB97M-V_kJ_per_mol": -41.8, "centre": "Si2", "centre's_charge": 1.92, "centre's_neighbours": [{"atoms": "Si2–O5", "group": "OH(Si), which leaves", "length_ang": 1.824, "bond_order": 0.45, "charge": -0.91, "hydrogen_bonds_accepted": 0}, {"atoms": "Si2–O1", "group": "OH", "length_ang": 1.676, "bond_order": 0.69, "charge": -0.89, "hydrogen_bonds_accepted": 1, "angle_from_the_leaving_atom": 89}, {"atoms": "Si2–O3", "group": "OH", "length_ang": 1.663, "bond_order": 0.72, "charge": -0.89, "hydrogen_bonds_accepted": 0, "angle_from_the_leaving_atom": 87}, {"atoms": "Si2–O4", "group": "OH", "length_ang": 1.694, "bond_order": 0.64, "charge": -0.85, "hydrogen_bonds_accepted": 1, "angle_from_the_leaving_atom": 89}, {"atoms": "Si2–F7", "group": "F", "length_ang": 1.712, "bond_order": 0.51, "charge": -0.65, "hydrogen_bonds_accepted": 0, "angle_from_the_leaving_atom": 179}], "other_changing_bonds": [{"atoms": "O5–H19", "length_ang": 1.192, "bond_order": 0.43}, {"atoms": "O10–H19", "length_ang": 1.231, "bond_order": 0.4}]}, {"point": "intermediate 2", "what": "an adduct", "molecules": "Si₂H₇O₄F + Cl⁻ + H₃O⁺ + 2 H₂O", "free_energy_at_25_C_kJ_per_mol": {"ωB97M-V": 31.5, "PBE0-D3(BJ)": 36.8, "r²SCAN-D4": 32.8, "LC-ωPBE-D3(BJ)": 37.3, "CCSD(T)": 31.5, "ωB97M-V in C-PCM": 28.5}, "energy_without_thermal_terms_by_ωB97M-V_kJ_per_mol": -49.2, "centre": "Si2", "centre's_charge": 1.93, "centre's_neighbours": [{"atoms": "Si2–O5", "group": "OH(Si), which leaves", "length_ang": 1.972, "bond_order": 0.33, "charge": -0.83, "hydrogen_bonds_accepted": 0}, {"atoms": "Si2–O1", "group": "OH", "length_ang": 1.668, "bond_order": 0.69, "charge": -0.88, "hydrogen_bonds_accepted": 1, "angle_from_the_leaving_atom": 85}, {"atoms": "Si2–O3", "group": "OH", "length_ang": 1.655, "bond_order": 0.72, "charge": -0.9, "hydrogen_bonds_accepted": 0, "angle_from_the_leaving_atom": 83}, {"atoms": "Si2–O4", "group": "OH", "length_ang": 1.657, "bond_order": 0.71, "charge": -0.89, "hydrogen_bonds_accepted": 1, "angle_from_the_leaving_atom": 89}, {"atoms": "Si2–F7", "group": "F", "length_ang": 1.676, "bond_order": 0.54, "charge": -0.63, "hydrogen_bonds_accepted": 0, "angle_from_the_leaving_atom": 179}]}, {"point": "saddle 3", "what": "Between the two ends of its descents, Si2–O5 breaks.", "unstable_mode_per_cm": "154i", "that_mode_mostly_changes": ["Si2–O5"], "free_energy_at_25_C_kJ_per_mol": {"ωB97M-V": 30.5, "PBE0-D3(BJ)": 37.5, "r²SCAN-D4": 32.9, "LC-ωPBE-D3(BJ)": 39.4, "CCSD(T)": 31.2, "ωB97M-V in C-PCM": 26.9}, "energy_without_thermal_terms_by_ωB97M-V_kJ_per_mol": -46.0, "note": "By ωB97M-V, with the thermal terms, it lies under a neighbouring minimum, and so is no barrier from that side.", "centre": "Si2", "centre's_charge": 1.96, "centre's_neighbours": [{"atoms": "Si2–O5", "group": "OH(Si), which leaves", "length_ang": 2.267, "bond_order": 0.2, "charge": -0.86, "hydrogen_bonds_accepted": 0}, {"atoms": "Si2–O1", "group": "OH", "length_ang": 1.654, "bond_order": 0.71, "charge": -0.88, "hydrogen_bonds_accepted": 1, "angle_from_the_leaving_atom": 80}, {"atoms": "Si2–O3", "group": "OH", "length_ang": 1.64, "bond_order": 0.75, "charge": -0.9, "hydrogen_bonds_accepted": 0, "angle_from_the_leaving_atom": 80}, {"atoms": "Si2–O4", "group": "OH", "length_ang": 1.638, "bond_order": 0.74, "charge": -0.88, "hydrogen_bonds_accepted": 1, "angle_from_the_leaving_atom": 85}, {"atoms": "Si2–F7", "group": "F", "length_ang": 1.646, "bond_order": 0.57, "charge": -0.61, "hydrogen_bonds_accepted": 0, "angle_from_the_leaving_atom": 178}]}, {"point": "the products' complex", "molecules": "SiH₃O₃F + SiH₄O + Cl⁻ + H₃O⁺ + 2 H₂O", "free_energy_at_25_C_kJ_per_mol": {"ωB97M-V": 5.2, "PBE0-D3(BJ)": 3.9, "r²SCAN-D4": 3.8, "LC-ωPBE-D3(BJ)": 11.7, "CCSD(T)": 2.6, "ωB97M-V in C-PCM": 5.2}, "energy_without_thermal_terms_by_ωB97M-V_kJ_per_mol": -68.9, "centre": "Si2", "centre's_charge": 2.01, "centre's_neighbours": [{"atoms": "Si2–O5", "group": "OH(Si), which leaves", "length_ang": 3.699, "bond_order": 0, "charge": -0.88, "hydrogen_bonds_accepted": 1}, {"atoms": "Si2–O1", "group": "OH", "length_ang": 1.641, "bond_order": 0.71, "charge": -0.88, "hydrogen_bonds_accepted": 1}, {"atoms": "Si2–O3", "group": "OH", "length_ang": 1.613, "bond_order": 0.79, "charge": -0.92, "hydrogen_bonds_accepted": 0}, {"atoms": "Si2–O4", "group": "OH", "length_ang": 1.615, "bond_order": 0.8, "charge": -0.93, "hydrogen_bonds_accepted": 0}, {"atoms": "Si2–F7", "group": "F", "length_ang": 1.605, "bond_order": 0.63, "charge": -0.59, "hydrogen_bonds_accepted": 0}]}], "barrier": {"at_25_C_kJ_per_mol": {"ωB97M-V": 57.0, "PBE0-D3(BJ)": 60.2, "r²SCAN-D4": 54.0, "LC-ωPBE-D3(BJ)": 61.8, "CCSD(T)": 61.8, "ωB97M-V in C-PCM": 63.8}, "range_over_the_methods_kJ_per_mol": 9.8, "that_range_as_percent_of_ωB97M-V's_barrier": 17, "by_ωB97M-V_it_runs": "from the separate reactants to saddle 1", "its_parts_by_ωB97M-V_kJ_per_mol": {"energy_in_a_vacuum": -46.0, "the_continuum": 26.5, "zero_point_energy": 18.6, "thermal_enthalpy": -2.8, "minus_T_times_entropy": 60.8}, "the_same_rise_by_the_structures'_B3LYP-D4_kJ_per_mol": 62.4}, "rates": [{"celsius": 25, "barrier_by_ωB97M-V_kJ_per_mol": 57.0, "log10_of_the_rate_per_second_with_1_mol_per_L_of_etchant_with_its_parts_together": {"ωB97M-V": 2.8, "PBE0-D3(BJ)": 2.3, "r²SCAN-D4": 3.3, "LC-ωPBE-D3(BJ)": 2.0, "CCSD(T)": 2.0, "ωB97M-V in C-PCM": 1.6}}, {"celsius": 80, "barrier_by_ωB97M-V_kJ_per_mol": 68.4, "log10_of_the_rate_per_second_with_1_mol_per_L_of_etchant_with_its_parts_together": {"ωB97M-V": 2.7, "PBE0-D3(BJ)": 2.3, "r²SCAN-D4": 3.2, "LC-ωPBE-D3(BJ)": 2.0, "CCSD(T)": 2.0, "ωB97M-V in C-PCM": 1.7}}], "another_path": {"mechanism": "associative: the centre takes a new group, and the bond breaks afterwards", "points": ["the reactants' complex", {"point": "saddle 4", "what": "Between the two ends of its descents, Si2–F7 forms, H14 moves from F7 to O9, H18 moves from O10 to O3 and H23 moves from O11 to O10.", "unstable_mode_per_cm": "183i", "that_mode_mostly_changes": ["Si2–F7", "F7–H14"], "free_energy_at_25_C_kJ_per_mol": {"ωB97M-V": 59.6, "PBE0-D3(BJ)": 63.9, "r²SCAN-D4": 54.7, "LC-ωPBE-D3(BJ)": 64.8, "CCSD(T)": 67.3, "ωB97M-V in C-PCM": 65.1}, "energy_without_thermal_terms_by_ωB97M-V_kJ_per_mol": -12.5, "centre": "Si2", "centre's_charge": 1.91, "centre's_neighbours": [{"atoms": "Si2–O5", "group": "O(Si), which leaves", "length_ang": 1.631, "bond_order": 0.72, "charge": -1.01, "hydrogen_bonds_accepted": 0}, {"atoms": "Si2–O1", "group": "OH", "length_ang": 1.645, "bond_order": 0.75, "charge": -0.91, "hydrogen_bonds_accepted": 0, "angle_from_the_leaving_atom": 120}, {"atoms": "Si2–O3", "group": "OH", "length_ang": 1.703, "bond_order": 0.61, "charge": -0.86, "hydrogen_bonds_accepted": 1, "angle_from_the_leaving_atom": 101}, {"atoms": "Si2–O4", "group": "OH", "length_ang": 1.663, "bond_order": 0.7, "charge": -0.88, "hydrogen_bonds_accepted": 1, "angle_from_the_leaving_atom": 116}, {"atoms": "Si2–F7", "group": "F", "length_ang": 2.143, "bond_order": 0.23, "charge": -0.6, "hydrogen_bonds_accepted": 1, "angle_from_the_leaving_atom": 84}], "other_changing_bonds": [{"atoms": "O3–H18", "length_ang": 1.541, "bond_order": 0.18}, {"atoms": "F7–H14", "length_ang": 1.298, "bond_order": 0.28}, {"atoms": "O9–H14", "length_ang": 1.089, "bond_order": 0.55}, {"atoms": "O10–H18", "length_ang": 1.031, "bond_order": 0.65}, {"atoms": "O10–H23", "length_ang": 1.099, "bond_order": 0.54}, {"atoms": "O11–H23", "length_ang": 1.366, "bond_order": 0.29}]}, {"point": "intermediate 3", "what": "an adduct", "molecules": "Si₂H₇O₄F + Cl⁻ + H₃O⁺ + 2 H₂O", "free_energy_at_25_C_kJ_per_mol": {"ωB97M-V": 13.1, "PBE0-D3(BJ)": 20.0, "r²SCAN-D4": 15.8, "LC-ωPBE-D3(BJ)": 19.7, "CCSD(T)": 11.0, "ωB97M-V in C-PCM": 10.9}, "energy_without_thermal_terms_by_ωB97M-V_kJ_per_mol": -65.8, "centre": "Si2", "centre's_charge": 1.93, "centre's_neighbours": [{"atoms": "Si2–O5", "group": "O(Si), which leaves", "length_ang": 1.648, "bond_order": 0.69, "charge": -1.03, "hydrogen_bonds_accepted": 0}, {"atoms": "Si2–O1", "group": "OH", "length_ang": 1.657, "bond_order": 0.73, "charge": -0.91, "hydrogen_bonds_accepted": 0, "angle_from_the_leaving_atom": 122}, {"atoms": "Si2–O3", "group": "OH₂", "length_ang": 1.876, "bond_order": 0.4, "charge": -0.7, "hydrogen_bonds_accepted": 0, "angle_from_the_leaving_atom": 86}, {"atoms": "Si2–O4", "group": "OH", "length_ang": 1.683, "bond_order": 0.66, "charge": -0.85, "hydrogen_bonds_accepted": 1, "angle_from_the_leaving_atom": 117}, {"atoms": "Si2–F7", "group": "F", "length_ang": 1.704, "bond_order": 0.51, "charge": -0.63, "hydrogen_bonds_accepted": 0, "angle_from_the_leaving_atom": 94}]}, {"point": "saddle 5", "what": "Between the two ends of its descents, H18 moves from O3 to O10.", "unstable_mode_per_cm": "456i", "that_mode_mostly_changes": ["O3–H18", "O10–H18"], "free_energy_at_25_C_kJ_per_mol": {"ωB97M-V": 31.8, "PBE0-D3(BJ)": 32.4, "r²SCAN-D4": 25.5, "LC-ωPBE-D3(BJ)": 34.2, "CCSD(T)": 32.7, "ωB97M-V in C-PCM": 31.1}, "energy_without_thermal_terms_by_ωB97M-V_kJ_per_mol": -37.8, "note": "By ωB97M-V, with the thermal terms, it lies under a neighbouring minimum, and so is no barrier from that side.", "centre": "Si2", "centre's_charge": 1.93, "centre's_neighbours": [{"atoms": "Si2–O5", "group": "O(Si), which leaves", "length_ang": 1.657, "bond_order": 0.69, "charge": -1.03, "hydrogen_bonds_accepted": 0}, {"atoms": "Si2–O1", "group": "OH", "length_ang": 1.673, "bond_order": 0.7, "charge": -0.88, "hydrogen_bonds_accepted": 1, "angle_from_the_leaving_atom": 122}, {"atoms": "Si2–O3", "group": "OH", "length_ang": 1.786, "bond_order": 0.49, "charge": -0.79, "hydrogen_bonds_accepted": 1, "angle_from_the_leaving_atom": 90}, {"atoms": "Si2–O4", "group": "OH", "length_ang": 1.699, "bond_order": 0.63, "charge": -0.82, "hydrogen_bonds_accepted": 1, "angle_from_the_leaving_atom": 118}, {"atoms": "Si2–F7", "group": "F", "length_ang": 1.724, "bond_order": 0.49, "charge": -0.64, "hydrogen_bonds_accepted": 0, "angle_from_the_leaving_atom": 92}], "other_changing_bonds": [{"atoms": "O3–H18", "length_ang": 1.23, "bond_order": 0.39}, {"atoms": "O10–H18", "length_ang": 1.183, "bond_order": 0.44}]}, "intermediate 1", "saddle 2", "intermediate 2", "saddle 3", "the products' complex"], "barrier_at_25_C_kJ_per_mol": {"ωB97M-V": 59.6, "PBE0-D3(BJ)": 63.9, "r²SCAN-D4": 54.7, "LC-ωPBE-D3(BJ)": 64.8, "CCSD(T)": 67.3, "ωB97M-V in C-PCM": 65.1}}, "net_reaction": {"about": "That bond's reaction with the neutral reagent, between separate molecules in the continuum with no explicit water, each at 1 mol/L but for water, which is pure. Against eight measured equilibria, ωB97M-V's net reactions are 28 kJ/mol (109%) too favourable for the four in which HF replaces a borate's OH, and 6 (47%) off on average for the rest. Against the NBS tables (Wagman et al., J. Phys. Chem. Ref. Data 11, Suppl. 2, 1982), ωB97M-V in SMD hydrates a lone HF 14 kJ/mol (43%) too weakly, and a water 4 kJ/mol (16%) too strongly, which by itself makes the side with HF too high.", "smiles": "F + O[Si](O)(O)O[SiH3] >> O[SiH3] + O[Si](O)(O)F", "free_energy_at_25_C_kJ_per_mol": {"ωB97M-V": -29.5, "PBE0-D3(BJ)": -27.8, "r²SCAN-D4": -32.4, "LC-ωPBE-D3(BJ)": -26.5, "CCSD(T)": -28.0, "ωB97M-V in C-PCM": -26.4}, "energy_without_thermal_terms_by_ωB97M-V_kJ_per_mol": -22.8}, "other_saddles_or_held_points": {"about": "These are the structures' own B3LYP-D4 energies, with no thermal terms, above the reactants' complex. None is on the paths above.", "list": [{"between": ["intermediate 3", "an adduct"], "is_a_saddle": true, "energy_kJ_per_mol": 26.0, "changing_bonds_ang": ["O–H 1.17", "O–H 1.25"]}, {"between": ["the reactants' complex", "an adduct"], "is_a_saddle": true, "energy_kJ_per_mol": 75.6, "changing_bonds_ang": ["O–H 1.04", "Si–F 2.18", "F–H 1.11", "O–H 1.25", "O–H 1.52"]}]}, "starts_in_the_search": 9944, "series": ["Si–OSiH₃, with OH or F on the centre, in which what changes is the number of F groups on the centre", "Si–OSiH₃, with OH or OSiH₃ on the centre, in which what changes is the number of OSiH₃ groups on the centre", "Si(OH)₂–OSiH₃, with OH or O⁻ on the centre, in which what changes is the number of O⁻ groups on the centre", "Si(OH)₃ bound to another Si through O, in which what changes is the group that leaves", "Si–OSiH₃, with OH or CH₃ on the centre, in which what changes is the number of CH₃ groups on the centre", "Si–OSiH₃, with OH or H on the centre, in which what changes is the number of H groups on the centre", "Si–OSiH₃, with OH or NH₂ on the centre, in which what changes is the number of NH₂ groups on the centre", "Si(OH)₃ bound to SiH₃ through a bridge, in which what changes is the bridge", "Si(OH)₃–OSiH₃ with each etchant"], "structures_ang": {"the separate cluster": ["O -1.291 1.929 0.038", "Si -0.788 0.436 0.470", "O 0.247 0.451 1.739", "O -2.203 -0.311 0.795", "O 0.019 -0.307 -0.720", "Si 1.414 -0.958 -1.309", "H -0.630 2.605 -0.171", "H -0.037 0.858 2.571", "H -2.192 -1.245 1.052", "H 2.207 0.100 -1.977", "H 2.203 -1.549 -0.201", "H 1.050 -2.008 -2.287"], "the reactants' complex": ["O 1.479 0.320 0.355", "Si 0.831 -0.629 -0.784", "O 0.094 -1.963 -0.160", "O -0.364 0.225 -1.532", "O 1.962 -1.056 -1.845", "Si 3.500 -1.101 -2.440", "F -3.495 -0.204 0.919", "Cl 0.190 0.569 3.160", "O -2.222 1.616 -0.278", "O -1.718 -1.440 1.838", "O -1.078 2.914 1.560", "H 1.072 0.396 1.255", "H 0.645 -2.714 0.117", "H -0.765 -0.135 -2.340", "H 3.951 -2.511 -2.471", "H 3.488 -0.543 -3.811", "H 4.394 -0.300 -1.572", "H -2.650 -0.810 1.366", "H -1.743 2.176 0.463", "H -2.784 0.910 0.192", "H -1.508 1.118 -0.782", "H -1.148 -0.802 2.352", "H -1.137 -1.742 1.095", "H -0.632 2.231 2.122", "H -0.362 3.476 1.220"], "saddle 1": ["O -0.299 -1.109 0.727", "Si 1.044 -0.984 -0.275", "O 1.384 0.531 -0.875", "O 2.235 -2.116 -0.161", "O 0.304 -1.548 -1.656", "Si -1.030 -2.367 -2.128", "F 1.931 -0.248 1.459", "Cl -1.509 2.508 2.622", "O 1.361 1.760 2.639", "O -2.113 0.748 0.306", "O -0.935 1.802 -1.666", "H -0.112 -0.998 1.672", "H 1.884 1.114 -0.284", "H 1.589 0.860 2.094", "H -0.894 -2.678 -3.572", "H -1.179 -3.638 -1.373", "H -2.255 -1.551 -1.927", "H -1.957 1.374 1.092", "H 2.835 -1.994 0.589", "H 0.365 1.989 2.594", "H 1.848 2.501 2.232", "H -1.503 -0.043 0.473", "H -1.717 1.219 -0.539", "H -0.041 1.405 -1.519", "H -1.234 1.464 -2.525"], "intermediate 1": ["O 1.415 1.267 -0.122", "Si 0.574 0.020 -0.875", "O -0.939 0.489 -0.102", "O 0.409 -1.476 -0.079", "O -0.066 0.292 -2.385", "Si 0.494 0.191 -3.930", "F 2.048 -0.576 -1.564", "Cl -1.524 -1.685 3.808", "O 1.161 1.920 2.507", "O -1.193 0.923 2.314", "O -1.548 -2.517 0.984", "H 2.356 1.287 -0.352", "H -1.424 1.173 -0.585", "H -0.704 -2.038 0.510", "H 0.831 -1.207 -4.294", "H 1.686 1.051 -4.131", "H -0.596 0.667 -4.816", "H -1.114 0.695 1.262", "H -1.282 0.067 2.833", "H 1.128 -2.110 -0.227", "H 1.327 1.761 1.542", "H -0.287 1.344 2.539", "H 1.181 2.883 2.621", "H -2.364 -2.179 0.572", "H -1.569 -2.244 1.971"], "saddle 2": ["O 1.327 1.303 -0.872", "Si 0.450 0.107 -1.653", "O -0.580 0.414 -2.921", "O 0.518 -1.441 -0.969", "O -0.959 0.479 -0.556", "Si -2.579 0.341 -0.994", "F 1.751 -0.256 -2.706", "Cl -1.512 -1.548 3.121", "O 1.942 0.684 1.748", "O -0.731 1.086 1.777", "O 0.993 -1.721 1.543", "H 2.186 1.473 -1.289", "H -0.219 0.241 -3.803", "H 0.741 -1.666 0.549", "H -2.825 -0.954 -1.661", "H -3.013 1.471 -1.840", "H -3.311 0.387 0.294", "H -1.068 0.296 2.288", "H -0.801 0.782 0.586", "H 1.166 -2.019 -1.401", "H 2.777 0.985 2.139", "H 0.233 1.129 1.988", "H 1.923 0.986 0.808", "H 0.128 -1.721 2.087", "H 1.462 -0.838 1.734"], "intermediate 2": ["O 1.534 0.586 -0.565", "Si 1.164 -1.040 -0.512", "O 1.215 -1.905 -1.921", "O 0.420 -1.628 0.848", "O -0.602 -0.479 -1.186", "Si -1.013 -0.186 -2.807", "F 2.681 -1.509 0.025", "Cl -2.686 -0.834 0.878", "O 0.857 -0.004 3.053", "O -0.110 2.574 0.210", "O -1.103 1.389 2.200", "H 2.442 0.797 -0.301", "H 2.060 -2.344 -2.100", "H -0.555 -1.586 0.928", "H -2.211 0.681 -2.753", "H -1.326 -1.454 -3.495", "H 0.128 0.509 -3.428", "H -1.716 0.694 1.815", "H 0.705 -0.440 3.907", "H -0.315 0.861 2.614", "H -1.367 -0.506 -0.526", "H 0.479 1.870 -0.169", "H -0.780 2.752 -0.469", "H 0.818 -0.720 2.376", "H -0.718 1.918 1.380"], "saddle 3": ["O 1.590 0.566 -0.591", "Si 1.301 -1.057 -0.457", "O 1.215 -1.918 -1.851", "O 0.449 -1.558 0.849", "O -0.710 -0.368 -1.244", "Si -1.067 -0.146 -2.865", "F 2.782 -1.532 0.082", "Cl -2.657 -0.935 0.986", "O 0.852 0.007 3.121", "O -0.103 2.532 0.224", "O -1.118 1.358 2.215", "H 2.496 0.842 -0.377", "H 2.012 -2.421 -2.081", "H -0.530 -1.487 0.889", "H -2.247 0.746 -2.949", "H -1.375 -1.433 -3.528", "H 0.112 0.491 -3.485", "H -1.714 0.640 1.839", "H 0.684 -0.444 3.964", "H -0.330 0.855 2.654", "H -1.464 -0.472 -0.602", "H 0.485 1.836 -0.163", "H -0.770 2.721 -0.455", "H 0.835 -0.696 2.433", "H -0.727 1.874 1.392"], "the products' complex": ["O 1.691 0.091 0.996", "Si 0.538 -0.213 2.123", "O -0.541 -1.202 1.446", "O -0.036 1.125 2.822", "O 1.365 -1.138 -1.362", "Si 1.110 -2.787 -1.260", "F 1.223 -1.045 3.312", "Cl -1.976 2.817 1.170", "O -0.500 0.540 -2.034", "O 0.234 2.761 -1.037", "O -2.281 0.058 -0.212", "H 1.094 2.668 -0.597", "H -1.226 -0.835 0.832", "H -0.654 1.719 2.316", "H 1.727 -3.404 -2.455", "H -0.344 -3.072 -1.256", "H 1.738 -3.303 -0.022", "H -0.421 2.869 -0.302", "H 2.398 0.735 1.159", "H -1.264 0.295 -1.409", "H 0.234 -0.138 -1.856", "H -0.154 1.452 -1.674", "H 1.602 -0.673 -0.518", "H -3.177 -0.262 -0.403", "H -2.379 0.944 0.222"], "saddle 4": ["O 1.420 0.377 0.610", "Si 0.649 -0.235 -0.708", "O 1.090 1.078 -1.699", "O -0.998 -0.063 -0.864", "O 1.319 -1.473 -1.530", "Si 1.518 -3.108 -1.423", "F 0.067 -1.766 0.674", "Cl -1.419 1.641 3.122", "O -1.268 -1.253 2.585", "O 0.292 3.370 -0.879", "O -1.728 2.415 0.140", "H 1.347 -0.150 1.417", "H 0.890 0.987 -2.642", "H -0.665 -1.482 1.707", "H 2.286 -3.509 -2.626", "H 2.292 -3.476 -0.215", "H 0.215 -3.813 -1.430", "H 0.707 2.498 -1.240", "H -1.524 -0.758 -0.441", "H -1.323 -0.239 2.736", "H -2.175 -1.574 2.435", "H 0.907 3.740 -0.221", "H -0.617 3.031 -0.363", "H -1.652 1.515 -0.260", "H -1.627 2.250 1.115"], "intermediate 3": ["O 0.517 0.602 2.887", "Si -0.374 0.646 1.491", "O 0.790 -0.688 0.871", "O 0.129 1.606 0.202", "O -1.593 -0.424 1.198", "Si -3.240 -0.403 1.201", "F -1.417 1.865 2.064", "Cl 3.782 -0.195 0.564", "O 1.389 -0.366 -3.112", "O 2.122 1.329 -1.381", "O 0.011 -1.948 -1.339", "H 0.241 1.250 3.552", "H 1.777 -0.528 0.832", "H -0.273 2.488 0.175", "H -3.756 0.662 0.306", "H -3.692 -1.723 0.701", "H -3.766 -0.192 2.571", "H 0.242 -2.892 -1.351", "H 1.831 0.660 -2.125", "H 0.515 -1.176 0.042", "H 0.801 0.012 -3.786", "H 2.790 0.846 -0.791", "H 1.304 1.476 -0.781", "H 0.830 -0.986 -2.583", "H -0.958 -1.922 -1.404"], "saddle 5": ["O 1.497 1.169 0.024", "Si 0.651 0.030 -0.863", "O -0.842 0.591 -0.060", "O 0.395 -1.521 -0.218", "O -0.012 0.370 -2.343", "Si 0.469 0.225 -3.913", "F 2.113 -0.537 -1.579", "Cl -1.417 -1.686 3.774", "O 1.117 2.144 2.558", "O -1.218 0.983 2.290", "O -1.525 -2.524 0.967", "H 2.452 1.141 -0.134", "H -1.667 0.397 -0.528", "H -0.708 -2.064 0.450", "H 0.746 -1.190 -4.261", "H 1.676 1.043 -4.182", "H -0.648 0.719 -4.753", "H -1.049 0.746 1.143", "H -1.260 0.131 2.807", "H 1.059 -2.188 -0.454", "H 1.316 1.877 1.627", "H -0.372 1.459 2.558", "H 1.087 3.113 2.549", "H -2.358 -2.189 0.587", "H -1.502 -2.240 1.956"]}, "run_times": ["search by a learned potential (OrbMol-v2) plus a model of solvation (25 atoms): 641 s on 32 vCPUs (Intel Xeon).", "convergence of saddles, with the descents to their ends, by B3LYP-D4 in C-PCM water, in PySCF, 7 runs (25 atoms): 496 to 858 s each on 8 vCPUs (AMD EPYC, Intel Xeon).", "relaxation of the lowest candidates by B3LYP-D4 in C-PCM water, in PySCF, 8 runs (25 atoms): 44 to 599 s each on 8 vCPUs (AMD EPYC, Intel Xeon).", "vibrations by B3LYP-D4 in C-PCM water, in PySCF, 10 runs (25 atoms): 569 to 1,034 s each on 16 vCPUs (AMD EPYC, Intel Xeon).", "def2-TZVPD single points in PySCF, in four functionals in SMD water, and in ωB97M-V also in C-PCM and a vacuum, 18 runs (2 to 25 atoms): 11 to 1,094 s each on 4 vCPUs (AMD EPYC, Intel Xeon).", "search by a learned potential (OrbMol-v2) plus a model of solvation, 4 runs (12 to 13 atoms): 74 to 255 s each on 16 vCPUs (AMD EPYC, Intel Xeon).", "relaxation of the lowest candidates by B3LYP-D4 in C-PCM water, in PySCF, 10 runs (2 to 13 atoms): 12 to 258 s each on 4 vCPUs (AMD EPYC).", "vibrations by B3LYP-D4 in C-PCM water, in PySCF, 6 runs (2 to 13 atoms): 7 to 188 s each on 4 vCPUs (AMD EPYC).", "search by a learned potential (OrbMol-v2) plus a model of solvation, 3 runs (2 to 8 atoms): 11 to 142 s each on 4 vCPUs (AMD EPYC)."]}